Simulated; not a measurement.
{"formula": "Sc(TeO3)F", "space_group": "Pnna", "property": "point defect", "of": {"defect": "interstitial O"}, "method": {"name": "HSE06 supercell at one k-point, with the atoms held where r²SCAN left them after a search in PBEsol, and corrected for its size", "program": "VASP 6.6.1, with our DFT code for the band gap and the permittivities, and pydefect 0.10.1 for the correction"}, "notes": ["Only its likeliest places were calculated, so a lower one may have been missed. Only the nearest neighbours are listed, so longer bonds may be left out.", "The remaining notes are on the crystal's structure and ground state.", "The gap in r²SCAN is typically 20 to 30% too narrow, by our tests."], "caution": "Some of these results are doubtful; see the notes after them.", "values": {"host_band_gap_eV": 4.59, "stable_charges": [0, -2], "further_charges_may_be_stable": true, "transition_levels": [{"charges": "0/-2", "above_valence_band_eV": 2.19, "below_conduction_band_eV": 2.4}]}, "structure": {"cell": {"a": 5.796, "b": 22.125, "c": 5.538}, "sites": [["Sc", "4c", 0.25, 0, 0.1776], ["Sc", "4d", 0.072, 0.25, 0.25], ["Te", "8e", 0.2067, 0.6076, 0.8046], ["O", "8e", 0.0455, 0.1606, 0.3508], ["O", "8e", 0.0561, 0.5505, 0.5948], ["O", "8e", 0.1367, 0.5608, 0.0749], ["F", "8e", 0.1849, 0.7315, 0.5019]], "relaxed_in": "r²SCAN", "starting_structure": "a measured one from the Crystallography Open Database"}, "ground_state": {"method": "r²SCAN", "program": "our DFT code", "energy_above_hull_meV_per_atom": 0, "magnetic_order": "none"}, "notes_on_the_results": {"notes": ["Charges from 0 to −2 were calculated, in a supercell of 192 atoms whose images lie 11.6 Å apart. There, at one mean-value k-point, away from Γ, VASP relaxed twelve defect structures with PBEsol, and then, with r²SCAN, the best at each charge that the defect held. A relaxation stops, often at its first step in the second functional, once it is predicted to gain under 4 meV more in the first or 8 meV in the second, and that gain is counted. One that runs out of steps may have up to 50 meV left. The size correction (after Kumagai and Oba) uses a static permittivity taken as 11.1 to 14.3 by axis. In our DFT code's perturbation theory with r²SCAN a polar vibration is too near zero in frequency to fix the permittivity, and that vibration is taken as real and very soft.", "VASP then ran HSE06 on four of the defect's structures and on the perfect cell, with the atoms held. Those are the states that were stable in r²SCAN or might become so, and the hybrid hasn't tested any other charge. The valence-band top is the perfect cell's highest level, moved by r²SCAN's step from its k-point to the true top, and the gap of 4.6 eV is HSE06's by our DFT code. These values leave out spin–orbit coupling, which narrows the ground state's gap by 0.02 eV.", "As the Fermi level rises through the gap, the defect's charge goes from 0 to −2. (0/−2) lies 2.19 eV above the valence-band top and 2.40 eV below the conduction-band bottom. It takes more than one electron at once (negative U), and there the charge −1 lies 0.37 eV higher. No positive state was found to be stable in the gap.", "Counting from the valence-band top, the study from r²SCAN's energies, in the same gap, has (0/−2) at 2.09 eV.", "At a charge of −2, it has 2 Sc at 2.05 Å, 1 Te at 2.07 Å, 1 F at 2.37 Å and 2 O at 2.38 to 2.41 Å, and one F atom has moved 0.9 Å away from it. At a charge of 0, it has 1 Te at 1.80 Å.", "At a charge of 0, HSE06 leaves a force of 0.9 eV/Å, net of any in the perfect cell, on an atom, so that state might gain up to some tenths of an eV by relaxing.", "No run was made at a positive charge, since the search stops where PBEsol shows no level of the defect's own for more holes, so such a state isn't ruled out.", "HSE06 often makes so wide a gap too narrow, by a few tenths of an eV or, in the widest, by over 2 eV, so levels may lie further from one edge or both than is given, and one just inside the true gap may be missed."], "on_the_method": {"known_error": "This sort of defect wasn't checked systematically, but donors' levels deeper than 0.1 eV were 0.3 eV from measured ones on average, and anion vacancies' 0.5 eV."}}, "run_times": {"this_property": ["Our DFT code, r²SCAN single point (48 atoms, 18 k-points): 24 s on 4 vCPUs (Intel Xeon).", "Our DFT code, HSE06 single point with band energies (48 atoms, 12 k-points, bands at 1 k-point): 3.4 min on 32 vCPUs (Intel Xeon).", "Our DFT code, r²SCAN single point with band energies (48 atoms, 30 k-points, bands at 4 k-points): 24 s on 16 vCPUs (Intel Xeon).", "Our DFT code, r²SCAN DFPT Γ-point phonons, permittivity and Born charges with their ground state (48 atoms, 18 k-points, further k-points of its own for the field's response): 3.6 min on 16 vCPUs (AMD EPYC).", "pydefect, finite-size charge corrections, 20 runs: 2 to 15 s each on 4 vCPUs, summing to 98 s.", "Its runs, timed or not, include those on the perfect crystal, and the semilocal search for the defect's structures."]}}